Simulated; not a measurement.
{"formula": "Ba2Zr7O16", "space_group": "R-3", "property": "electronic permittivity and Born charges", "method": {"name": "HSE06 perturbation theory, with the ions held, on the structure from r²SCAN", "program": "dft", "known_error": "In our tests of HSE06 on 19 crystals without moments, the electronic permittivity was typically 2% from the measured one, and at worst 35% too low."}, "notes": ["The indices and the reflectance, at normal incidence, hold well below the gap and above the vibrations, and the polarisability is by Clausius and Mossotti's relation. A single permittivity is a mean over directions, and the single index and the reflectance follow from the mean electronic permittivity. The principal indices are listed lowest first, and the birefringence is their spread.", "Tensors have x along a and y in the plane of a and b, and a Born tensor is that of the atom at its site's listed position, with a row for each direction of the field. An element's sites are numbered in the structure's order.", "The structure's stability wasn't tested in HSE06.", "The remaining notes are on the crystal's structure and ground state.", "The gap in r²SCAN is typically 20 to 30% too narrow, by our tests."], "values": {"electronic_permittivity": 4.3, "refractive_index": 2.07, "principal_refractive_indices": [2.053, 2.053, 2.112], "birefringence": 0.058, "reflectance_below_the_gap": 0.122, "electronic_polarisability_Å3_per_formula_unit": 41.2, "electronic_permittivity_tensor": [[4.22, 0, 0], [0, 4.22, 0], [0, 0, 4.46]], "born_charges_e": [{"site": "Ba", "mean": 2.73, "tensor": [[2.55, 0, 0], [0, 2.55, 0], [0, 0, 3.09]]}, {"site": "Zr1", "mean": 5.91, "tensor": [[5.65, -0.04, 0], [0.04, 5.65, 0], [0, 0, 6.44]]}, {"site": "Zr2", "mean": 5.2, "tensor": [[5.37, 0.66, 0.25], [0.65, 4.86, -0.28], [0.16, -0.27, 5.36]]}, {"site": "O1", "mean": -2.73, "tensor": [[-3.22, 0.13, 0], [-0.13, -3.22, 0], [0, 0, -1.76]]}, {"site": "O2", "mean": -2.58, "tensor": [[-2.97, -0.15, 0], [0.15, -2.97, 0], [0, 0, -1.81]]}, {"site": "O3", "mean": -2.77, "tensor": [[-1.98, 0.42, -0.6], [0.4, -2.52, 0.98], [-0.6, 0.99, -3.82]]}, {"site": "O4", "mean": -2.55, "tensor": [[-2.89, -0.32, 0.13], [-0.32, -2.3, -0.02], [0, 0.03, -2.45]]}]}, "structure": {"cell": {"a": 6.479, "c": 27.197}, "sites": [["Ba", "6c", 0, 0, 0.3337], ["Zr", "3a", 0, 0, 0], ["Zr", "18f", 0.0021, 0.3689, 0.8837], ["O", "6c", 0, 0, 0.2342], ["O", "6c", 0, 0, 0.4315], ["O", "18f", 0.0054, 0.2693, 0.9551], ["O", "18f", 0.0132, 0.2889, 0.1374]], "relaxed_in": "r²SCAN", "starting_structure": "a calculated one from the Materials Project"}, "ground_state": {"method": "r²SCAN", "program": "dft", "energy_above_hull_meV_per_atom": 34, "magnetic_order": "none"}, "run_times": {"this_property": ["HSE06 single point (25 atoms, 16 k-points): 15 s on 16 vCPUs (AMD EPYC).", "HSE06 DFPT permittivity and Born charges with their ground state (25 atoms, 16 k-points): 4.8 min on 16 vCPUs (AMD EPYC).", "Together these used 82 vCPU-minutes."]}}